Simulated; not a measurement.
{"formula": "Zr3Ru4In", "space_group": "R-3m", "property": "relaxed structure and formation energy", "method": {"name": "r²SCAN", "program": "dft", "known_error": "On alloys and other crystals with few anions or none in our tests, it missed measured formation enthalpies by 0.05 eV per atom and volumes by 1.5% on average. Its competing phases and elements may have used one too. Put on one zero, their energies agreed within 0.13 meV per atom in nine of ten, but about one magnetic run in fifty ended in another state."}, "notes": ["A learned potential took the relaxation's first steps, and DFT finished it. No distortion of lower symmetry was looked for, except any that an order of spins or orbitals brings, so the crystal may be unstable against one.", "The hull is built from a list of measured and predicted phases of these elements, in the same method. Most of those were relaxed by a learned potential and then loosely by DFT, which in a few left the potential's cell as it was.", "In our tests the cohesive energies of 22 transition metals missed by 0.4 eV per atom on average, and a compound carries its elements' errors in proportion.", "The states at the Fermi level are averaged over about 0.1 eV.", "A label such as Zr1 counts that element's sites, in the structure's order.", "The formation energy is relative to ω-Zr (lower in r²SCAN than its usual form), hcp Ru and tetragonal In.", "Our list of phases has no other structure of this formula, so none was compared."], "structure": {"cell": {"a": 4.588, "c": 22.378}, "sites": [["Zr", "3a", 0, 0, 0], ["Zr", "6c", 0, 0, 0.246], ["Ru", "6c", 0, 0, 0.1213], ["Ru", "6c", 0, 0, 0.3731], ["In", "3b", 0, 0, 0.5]], "relaxed_in": "r²SCAN", "before_relaxation": {"source": "a calculated one from the Alexandria database", "space_group": "R-3m", "cell": {"a": 4.616, "c": 22.55}, "sites": [["Zr", "3a", 0, 0, 0], ["Zr", "6c", 0, 0, 0.2462], ["Ru", "6c", 0, 0, 0.1214], ["Ru", "6c", 0, 0, 0.3731], ["In", "3b", 0, 0, 0.5]]}}, "values": {"formation_energy_eV_per_atom": -0.633, "energy_above_hull_meV_per_atom": 0, "cohesive_energy_eV_per_atom": 6.21, "band_gap_eV": 0.0, "states_at_fermi_level_per_eV_per_atom": 0.45, "unenhanced_sommerfeld_coefficient_mJ_per_K2_per_mol_of_atoms": 1.06, "density_g_per_cm3": 9.68, "volume_Å3_per_atom": 17.0, "magnetic_order": "none", "dimensions_of_bonding": 3, "is_polar": false, "nearest_neighbours_Å": {"Zr–Ru": 2.71, "Ru–In": 2.84}, "neighbours": {"Zr1": "8 Ru (2 at 2.71 and 6 at 2.79 Å) and 6 Zr at 3.29 Å", "Zr2": "8 Ru at 2.76 to 2.86 Å, 3 In at 3.19 Å and 3 Zr at 3.29 Å", "Ru1": "5 Zr (1 at 2.71, 3 at 2.76 and 1 at 2.79 Å), 3 In at 2.84 Å and 3 Ru at 3.22 Å", "Ru2": "7 Zr (3 at 2.79, 1 at 2.85 and 3 at 2.86 Å), 1 In at 2.84 Å and 6 Ru (3 at 3.19 and 3 at 3.22 Å)", "In": "8 Ru at 2.84 Å and 6 Zr at 3.19 Å"}, "lowest_mixture_of_other_formulas": [{"formula": "ZrRu", "space_group": "Pm-3m", "share_of_atoms": 0.5, "formation_energy_eV_per_atom": -0.72, "structure_is_from": "the Materials Project"}, {"formula": "Ru2ZrIn", "space_group": "Fm-3m", "share_of_atoms": 0.5, "formation_energy_eV_per_atom": -0.452, "structure_is_by_analogy": true}], "energy_above_that_mixture_meV_per_atom": -47}, "notes_on_the_results": {"notes": ["The relaxed crystal is itself among the listed phases, one from Alexandria.", "No lower state came from starting with parallel spins."]}, "run_times": {"relaxation_and_ground_state": ["The learned potential PET-MAD, first guess at the structure, which DFT may not use (8 atoms): 10 s on 4 vCPUs (AMD EPYC).", "r²SCAN single point, 5 runs (8 atoms): from 6 s (256 k-points, light settings) to 20 s (256 k-points, spin-polarised, light settings) on 4 vCPUs (AMD EPYC), summing to 58 s.", "r²SCAN relaxation (8 atoms, 256 k-points, 6 steps): 29 s on 4 vCPUs (AMD EPYC).", "r²SCAN single point with band energies (8 atoms, 392 k-points, bands at 154 k-points): 30 s on 4 vCPUs (AMD EPYC).", "Together these used 8.5 vCPU-minutes."]}}